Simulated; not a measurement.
{"subject": "Diffusion of Be along the coincidence interface of Cu(111) with N-terminated TiN(111)", "series": ["Solutes and the host's own atoms diffusing along the coincidence interface of Cu(111) with N-terminated TiN(111), in which the moving element changes", "Diffusion of Be along interfaces of Cu (fcc), in which the liner or cap changes"], "method": "Plane-wave PAW r²SCAN, at a cutoff of 510 eV, with no spin–orbit coupling, zero-point energy, tunnelling or entropy. The periodic cell has 147 sites and one defect, 8.8 Å from its images. Its size is fixed, as are the atoms at its second interface, 14.0 Å away through the Cu and 8.9 Å on the other side. The perfect crystal's cell has 108 sites, and meshes that are about as dense. A learned potential proposed the defect's forms and the hops between them, some of several atoms at once, from 4.5 Å into the Cu, where heights are negative, to 1.0 Å beyond the interface. The guest wasn't tried on the sites of the TiN or inside that, where it may lie lower. An optimiser of ours then relaxed on r²SCAN's forces the forms that might be lowest, and the forms and saddles of the lowest routes, aiming at 0.03 eV/Å, on 6 k-points and with a Gaussian smearing of 0.25 eV. Those runs had no spin. It passed by those of the host's hops that the potential, corrected by the case's DFT results, put about 0.3 eV or more under their route's top. Hops in which atoms pass from site to site in a ring round the cell were left out. Each relaxed hop was traced from end to end, in steps that move no atom by more than about 1 Å, so a short one may have no points but its ends and its top. No frequencies were calculated. Each energy is a single point on 36 k-points, with a search for lower electronic states, extrapolated from a smearing of 0.15 eV. There the program solves a few k-points and interpolates to the rest, and the search's trials take a coarser mesh. The other methods are such single points on r²SCAN's deciding structures, on 36 k-points, scaled to their own volume of Cu: PBEsol (480 eV, lengths × 0.9964) and RPBE (480 eV, lengths × 1.0269). Lengths, charges and moments are r²SCAN's. A route is a chain of hops that carries Be on without end, at least partly along the named direction, and its migration barrier is its highest point over that defect's lowest form. A guest and its vacancy or extra atom travel together, within about half the cell's width, so routes on which they part are left out. Each activation energy counts from the lowest state in its own cell, so where the interface binds the mover it can have a higher one than the crystal and still carry more. An activation energy adds the cost of forming that defect from the lowest state of Be in the same cell, with the host's atoms taken from or given to the perfect crystal.", "known_errors": "In random cases without a gap, a second search, twice as hard and on another potential, changed the easiest direction's value by 0.03 eV on average (2% of the mean value), and by over 0.1 eV in 4 of 32, and the other direction's by 0.02 eV on average (1% of the mean value), and by over 0.1 eV in 3 of 32. In tests, mostly of metals' grain boundaries, a new search in a cell of about twice the area changed the easiest direction's value by 0.15 eV on average (8% of the mean value), and by over 0.1 eV in 7 of 12, and the other direction's by 0.13 eV on average (6% of the mean value), and by over 0.1 eV in 3 of 11. One ordered boundary or interface at 0 K isn't a real one, which is more disordered and has many routes.", "lab_check": "This sort missed its lab check, of activation energies along wires' interfaces. Differences between liners or caps were off by 0.39 eV, or 128% of their measured size. Real liners and caps are often amorphous, and ours are crystals.", "clean_interface": {"method": "r²SCAN", "surface_cells_of_wire_and_partner": [4, 3], "angle_between_their_shortest_lattice_vectors_deg": 30.0, "wire_strain_percent": 0, "partner_principal_strains_percent": [-2.4, -2.4], "wire_thickness_A": 14.0, "partner_thickness_A": 8.9, "wire_atoms_in_a_full_layer": 12, "wire_atoms_added_at_the_interface": 0, "wires_outer_layers": [{"atoms": 12, "spacing_from_the_partners_first_layer_A": 1.69}], "pairs_across_the_interface": {"Cu-N": {"shortest_A": 1.9, "within_2.44_A": {"pairs_per_nm2": 31.6, "mean_A": 2.13}}, "Cu-Ti": {"shortest_A": 2.81, "within_3.5_A": {"pairs_per_nm2": 27.1, "mean_A": 3.06}}}, "work_of_separation_J_m2": 2.07, "work_of_parting_one_layer_within_the_wire_J_m2": 3.47, "found_by": "learned potentials' searches over translations and the number of the wire's atoms, with the lowest forms relaxed in r²SCAN. The orientation and termination were chosen, and the interface was kept sharp."}, "in_the_perfect_crystal": [{"defect": "Be on a site", "searched": {"PET-MAD": {"starts": 5, "forms": 1}, "r²SCAN": {"forms": 1}}, "forms": [{"form": "A", "Be": {"neighbours_A": {"Cu": [2.49, 2.49, 2.49, 2.49, 2.49, 2.49, 2.49, 2.49, 2.5, 2.5, 2.5, 2.5]}, "next_atom_beyond_those_A": 3.58, "Voronoi_volume_A3": 11.0, "from_the_nearest_Cu_site_A": 0.0, "Bader_charge_e": 1.26}, "over_the_lowest_form_eV": {"r²SCAN": 0.0}}], "lowest_form_over_the_lowest_state_of_Be_here_eV": {"r²SCAN": 0.0, "PBEsol": 0.0, "RPBE": 0.0}}, {"defect": "Be in place of Cu, with one Cu vacancy", "searched": {"PET-MAD": {"starts": 20, "forms": 4, "paths": 6}, "r²SCAN": {"forms": 4, "paths": 2}}, "forms": [{"form": "A", "Be": {"neighbours_A": {"Cu": [2.48, 2.48, 2.48, 2.48, 2.48, 2.48, 2.49, 2.49, 2.51, 2.51, 2.51, 2.51]}, "next_atom_beyond_those_A": 3.57, "Voronoi_volume_A3": 10.9, "from_the_nearest_Cu_site_A": 0.02, "Bader_charge_e": 1.27}, "emptiest_Cu_site_before_it_was_emptied": {"neighbours_A": {"Cu": [2.53, 2.53, 2.53, 2.53, 2.53, 2.53, 2.53, 2.53, 2.53, 2.53, 2.53, 2.53]}, "next_atom_beyond_those_A": 3.58, "Voronoi_volume_A3": 11.4}, "nearest_atom_to_that_site_now_A": 2.49, "Be_to_that_A": 3.55, "over_the_lowest_form_eV": {"r²SCAN": 0.0}}, {"form": "B", "Be": {"neighbours_A": {"Cu": [2.49, 2.49, 2.49, 2.49, 2.49, 2.49, 2.5, 2.5, 2.5, 2.5, 2.5, 2.52]}, "next_atom_beyond_those_A": 3.57, "Voronoi_volume_A3": 11.0, "from_the_nearest_Cu_site_A": 0.01, "Bader_charge_e": 1.26}, "emptiest_Cu_site_before_it_was_emptied": {"neighbours_A": {"Cu": [2.53, 2.53, 2.53, 2.53, 2.53, 2.53, 2.53, 2.53, 2.53, 2.53, 2.53, 2.53]}, "next_atom_beyond_those_A": 3.58, "Voronoi_volume_A3": 11.4}, "nearest_atom_to_that_site_now_A": 2.49, "Be_to_that_A": 5.06, "over_the_lowest_form_eV": {"r²SCAN": 0.02}}, {"form": "C", "Be": {"neighbours_A": {"Cu": [2.45, 2.46, 2.46, 2.46, 2.46, 2.48, 2.48, 2.49, 2.49, 2.49, 2.49]}, "next_atom_beyond_those_A": 3.54, "Voronoi_volume_A3": 11.4, "from_the_nearest_Cu_site_A": 0.06}, "emptiest_Cu_site_before_it_was_emptied": {"neighbours_A": {"Cu": [2.53, 2.53, 2.53, 2.53, 2.53, 2.53, 2.53, 2.53, 2.53, 2.53, 2.53, 2.53]}, "next_atom_beyond_those_A": 3.58, "Voronoi_volume_A3": 11.4}, "nearest_atom_to_that_site_now_A": 2.45, "Be_to_that_A": 2.59, "over_the_lowest_form_eV": {"r²SCAN": 0.04}}], "lowest_form_over_the_lowest_state_of_Be_here_eV": {"r²SCAN": 1.15, "PBEsol": 1.24, "RPBE": 0.99}, "main_hops": [{"hop": 1, "between_forms": ["C", "C"], "atoms_that_move_A": [["Be", 2.64]], "Be_at_the_top": {"neighbours_A": {"Cu": [2.23, 2.23, 2.23, 2.23, 2.72, 2.72, 2.72, 2.72]}, "next_atom_beyond_those_A": 3.32, "Voronoi_volume_A3": 13.6, "Bader_charge_e": 1.48}, "top_over_its_two_ends_eV": {"r²SCAN": [0.61, 0.61]}, "top_over_the_lowest_form_eV": {"r²SCAN": 0.65}}, {"hop": 2, "between_forms": ["C", "C"], "atoms_that_move_A": [["Cu", 2.38]], "Cu_at_the_top": {"neighbours_A": {"Be": [2.24], "Cu": [2.31, 2.35, 2.42, 2.6, 2.61, 2.83, 2.83]}, "next_atom_beyond_those_A": 3.14, "Voronoi_volume_A3": 14.2, "Bader_charge_e": -0.2}, "top_over_its_two_ends_eV": {"r²SCAN": [0.61, 0.61]}, "top_over_the_lowest_form_eV": {"r²SCAN": 0.65}}], "lowest_route_in_any_direction": {"hops_in_a_repeat": 4, "repeat_A": 2.53, "highest_hop": 2, "migration_barrier_eV": {"r²SCAN": 0.65, "PBEsol": 0.65, "RPBE": 0.58}}}, {"defect": "Be as an interstitial, or on a site beside an interstitial Cu atom", "searched": {"PET-MAD": {"starts": 46, "forms": 3, "paths": 26}, "r²SCAN": {"forms": 2, "paths": 1}}, "forms": [{"form": "A", "Be": {"neighbours_A": {"Cu": [2.01, 2.01, 2.02, 2.02, 2.02, 2.03]}, "next_atom_beyond_those_A": 3.02, "Voronoi_volume_A3": 8.2, "from_the_nearest_Cu_site_A": 1.73, "Bader_charge_e": 1.42}, "over_the_lowest_form_eV": {"r²SCAN": 0.0}}, {"form": "B", "Be": {"neighbours_A": {"Cu": [1.99, 1.99, 2.0, 2.05, 2.06, 2.07]}, "next_atom_beyond_those_A": 2.79, "Voronoi_volume_A3": 8.2, "from_the_nearest_Cu_site_A": 1.64, "Bader_charge_e": 1.43}, "over_the_lowest_form_eV": {"r²SCAN": 0.0}}], "lowest_form_over_the_lowest_state_of_Be_here_eV": {"r²SCAN": 2.03, "PBEsol": 2.07, "RPBE": 1.68}, "main_hops": [{"hop": 1, "between_forms": ["B", "B"], "atoms_that_move_A": [["Be", 2.3]], "Be_at_the_top": {"neighbours_A": {"Cu": [1.89, 1.89, 2.2, 2.2, 2.2, 2.21]}, "next_atom_beyond_those_A": 2.77, "Voronoi_volume_A3": 8.7, "Bader_charge_e": 1.43}, "top_over_its_two_ends_eV": {"r²SCAN": [0.57, 0.57]}, "top_over_the_lowest_form_eV": {"r²SCAN": 0.57}}], "lowest_route_in_any_direction": {"hops_in_a_repeat": 1, "repeat_A": 2.53, "highest_hop": 1, "migration_barrier_eV": {"r²SCAN": 0.57, "PBEsol": 0.58, "RPBE": 0.51}}}], "at_the_interface": [{"defect": "Be on a site", "searched": {"PET-MAD": {"starts": 20, "forms": 4}, "r²SCAN": {"forms": 1}}, "forms": [{"form": "A", "Be": {"height_A": 0.17, "neighbours_A": {"N": [1.69, 1.69, 1.76]}, "next_atom_beyond_those_A": 2.31, "Voronoi_volume_A3": 9.4, "from_the_nearest_Cu_site_A": 1.25, "Bader_charge_e": 1.68}, "over_the_lowest_form_eV": {"r²SCAN": 0.0}}], "lowest_form_over_the_lowest_state_of_Be_here_eV": {"r²SCAN": 0.0, "PBEsol": 0.0, "RPBE": 0.04}}, {"defect": "Be in place of Cu, with one Cu vacancy", "searched": {"PET-MAD": {"starts": 96, "forms": 65, "paths": 109}, "r²SCAN": {"forms": 8, "paths": 5, "further_tops_looked_at": 2}}, "forms": [{"form": "A", "Be": {"height_A": 0.18, "neighbours_A": {"N": [1.7, 1.7, 1.74]}, "next_atom_beyond_those_A": 2.39, "Voronoi_volume_A3": 9.7, "from_the_nearest_Cu_site_A": 1.26, "Bader_charge_e": 1.68}, "emptiest_Cu_site_before_it_was_emptied": {"height_A": -0.81, "neighbours_A": {"N": [2.17, 2.18]}, "next_atom_beyond_those_A": 2.51, "Voronoi_volume_A3": 10.9}, "nearest_atom_to_that_site_now_A": 2.12, "Be_to_that_A": 4.81, "over_the_lowest_form_eV": {"r²SCAN": 0.0}}, {"form": "B", "Be": {"height_A": 0.16, "neighbours_A": {"N": [1.69, 1.71, 1.75]}, "next_atom_beyond_those_A": 2.32, "Voronoi_volume_A3": 10.1, "from_the_nearest_Cu_site_A": 1.24, "Bader_charge_e": 1.68}, "emptiest_Cu_site_before_it_was_emptied": {"height_A": -0.81, "neighbours_A": {"N": [2.17, 2.18]}, "next_atom_beyond_those_A": 2.51, "Voronoi_volume_A3": 10.9}, "nearest_atom_to_that_site_now_A": 2.09, "Be_to_that_A": 2.42, "over_the_lowest_form_eV": {"r²SCAN": 0.01}}, {"form": "C", "Be": {"height_A": 0.15, "neighbours_A": {"N": [1.68, 1.71, 1.76]}, "next_atom_beyond_those_A": 2.31, "Voronoi_volume_A3": 10.2, "from_the_nearest_Cu_site_A": 1.23, "Bader_charge_e": 1.68}, "emptiest_Cu_site_before_it_was_emptied": {"height_A": -0.81, "neighbours_A": {"N": [2.17, 2.18]}, "next_atom_beyond_those_A": 2.51, "Voronoi_volume_A3": 10.9}, "nearest_atom_to_that_site_now_A": 2.18, "Be_to_that_A": 2.41, "over_the_lowest_form_eV": {"r²SCAN": 0.04}}, {"form": "D", "Be": {"height_A": 0.17, "neighbours_A": {"N": [1.68, 1.69, 1.78]}, "next_atom_beyond_those_A": 2.27, "Voronoi_volume_A3": 9.3, "from_the_nearest_Cu_site_A": 1.25, "Bader_charge_e": 1.67}, "emptiest_Cu_site_before_it_was_emptied": {"height_A": -0.81, "neighbours_A": {"N": [2.17, 2.18]}, "next_atom_beyond_those_A": 2.51, "Voronoi_volume_A3": 10.9}, "nearest_atom_to_that_site_now_A": 2.19, "Be_to_that_A": 3.14, "over_the_lowest_form_eV": {"r²SCAN": 0.17}}], "lowest_form_over_the_lowest_state_of_Be_here_eV": {"r²SCAN": 0.19, "PBEsol": 0.39, "RPBE": 0.0}, "main_hops": [{"hop": 1, "between_forms": ["B", "one that isn't listed"], "atoms_that_move_A": [["Be", 2.84]], "Be_at_the_top": {"height_A": -0.16, "neighbours_A": {"N": [1.64, 1.74]}, "next_atom_beyond_those_A": 2.19, "Voronoi_volume_A3": 11.2, "Bader_charge_e": 1.62}, "top_over_the_lowest_form_eV": {"r²SCAN": 0.69}}, {"hop": 2, "between_forms": ["C", "D"], "atoms_that_move_A": [["Be", 2.82]], "Be_at_the_top": {"height_A": -0.18, "neighbours_A": {"N": [1.63, 1.77]}, "next_atom_beyond_those_A": 2.16, "Voronoi_volume_A3": 11.6, "Bader_charge_e": 1.62}, "top_over_its_two_ends_eV": {"r²SCAN": [0.7, 0.57]}, "top_over_the_lowest_form_eV": {"r²SCAN": 0.74}}], "lowest_route_along_[-101]": {"hops_in_a_repeat": 12, "repeat_A": {"[-101]": 5.06, "[1-21]": 0.0}, "highest_hop": 2, "migration_barrier_eV": {"r²SCAN": 0.74, "PBEsol": 0.73, "RPBE": 0.86}}, "lowest_route_along_[1-21]": {"hops_in_a_repeat": 12, "repeat_A": {"[-101]": 2.53, "[1-21]": 4.38}, "highest_hop": 2, "migration_barrier_eV": {"r²SCAN": 0.74, "PBEsol": 0.73, "RPBE": 0.86}}}, {"defect": "Be as an interstitial, or on a site beside an interstitial Cu atom", "searched": {"PET-MAD": {"starts": 149, "forms": 25, "paths": 60}, "r²SCAN": {"forms": 2, "paths": 4}}, "forms": [{"form": "A", "Be": {"height_A": 0.39, "neighbours_A": {"N": [1.65, 1.67, 1.68]}, "next_atom_beyond_those_A": 2.08, "Voronoi_volume_A3": 6.8, "from_the_nearest_Cu_site_A": 1.51, "Bader_charge_e": 1.66}, "over_the_lowest_form_eV": {"r²SCAN": 0.0}}, {"form": "B", "Be": {"height_A": 0.21, "neighbours_A": {"N": [1.7, 1.7, 1.71]}, "next_atom_beyond_those_A": 2.05, "Voronoi_volume_A3": 6.7, "from_the_nearest_Cu_site_A": 1.33, "Bader_charge_e": 1.63}, "over_the_lowest_form_eV": {"r²SCAN": 0.82}}], "lowest_form_over_the_lowest_state_of_Be_here_eV": {"r²SCAN": 0.8, "PBEsol": 0.76, "RPBE": 0.58}, "main_hops": [{"hop": 1, "between_forms": ["B", "A"], "atoms_that_move_A": [["Be", 1.67]], "Be_at_the_top": {"height_A": 0.15, "neighbours_A": {"N": [1.6, 1.6]}, "next_atom_beyond_those_A": 2.05, "Voronoi_volume_A3": 7.1, "Bader_charge_e": 1.61}, "top_over_its_two_ends_eV": {"r²SCAN": [0.29, 1.11]}, "top_over_the_lowest_form_eV": {"r²SCAN": 1.11}}, {"hop": 2, "between_forms": ["A", "B"], "atoms_that_move_A": [["Be", 1.77]], "Be_at_the_top": {"height_A": 0.13, "neighbours_A": {"N": [1.61, 1.61]}, "next_atom_beyond_those_A": 1.96, "Voronoi_volume_A3": 7.9, "Bader_charge_e": 1.65}, "top_over_its_two_ends_eV": {"r²SCAN": [1.2, 0.38]}, "top_over_the_lowest_form_eV": {"r²SCAN": 1.2}}], "lowest_route_along_[-101]": {"hops_in_a_repeat": 4, "repeat_A": {"[-101]": 5.06, "[1-21]": 0.0}, "highest_hop": 2, "migration_barrier_eV": {"r²SCAN": 1.2, "PBEsol": 1.35, "RPBE": 0.91}}, "lowest_route_along_[1-21]": {"hops_in_a_repeat": 4, "repeat_A": {"[-101]": 2.53, "[1-21]": 4.38}, "highest_hop": 2, "migration_barrier_eV": {"r²SCAN": 1.2, "PBEsol": 1.35, "RPBE": 0.91}}}], "result": {"in the perfect crystal": {"carried_in_r²SCAN_by": "Be in place of Cu, with one Cu vacancy", "activation_energy_eV": {"r²SCAN": 1.79, "PBEsol": 1.89, "RPBE": 1.58}}, "along [-101]": {"carried_in_r²SCAN_by": "Be in place of Cu, with one Cu vacancy", "activation_energy_eV": {"r²SCAN": 0.93, "PBEsol": 1.12, "RPBE": 0.86}}, "along [1-21]": {"carried_in_r²SCAN_by": "Be in place of Cu, with one Cu vacancy", "activation_energy_eV": {"r²SCAN": 0.93, "PBEsol": 1.12, "RPBE": 0.86}}, "segregation_energy_eV_negative_if_bound": {"r²SCAN": -0.91, "PBEsol": -0.98, "RPBE": -1.09}, "easiest_top_over_the_lowest_state_in_the_perfect_crystal_eV": {"r²SCAN": 0.02, "PBEsol": 0.14, "RPBE": -0.22}, "easiest_direction_less_the_perfect_crystal_eV": {"r²SCAN": -0.86, "PBEsol": -0.77, "RPBE": -0.71}, "agreement": "The methods agree on the sign. In r²SCAN, PBEsol and RPBE the activation energy is lower along the interface. They span 0.15 eV, or 17% of the largest.", "with_the_segregation_energy_counted": {"about": "That difference plus the segregation energy is the change in the activation energy of the flux of Be, while it's dilute and in equilibrium with the perfect crystal. A strongly bound one soon fills its sites, and then gains less.", "easiest_direction_less_the_perfect_crystal_eV": {"r²SCAN": -1.78, "PBEsol": -1.75, "RPBE": -1.8}, "agreement": "The methods agree on the sign. In r²SCAN, PBEsol and RPBE that flux has a lower activation energy along the interface. They span 0.05 eV, or 3% of the largest."}, "log10_rates": {"about": "The common logarithm of (kT/h) exp(−E/kT), per second, with that activation energy as E. The prefactor is assumed, and entropies and correlation are left out, so it may be off by a few powers of ten.", "at_100_C": {"easiest direction": {"r²SCAN": 0.3, "PBEsol": -2.2, "RPBE": 1.3, "spread": 3.5}, "perfect crystal": {"r²SCAN": -11.3, "PBEsol": -12.6, "RPBE": -8.4, "spread": 4.2}}, "at_400_C": {"easiest direction": {"r²SCAN": 6.2, "PBEsol": 4.8, "RPBE": 6.7, "spread": 1.9}, "perfect crystal": {"r²SCAN": -0.3, "PBEsol": -1.0, "RPBE": 1.3, "spread": 2.3}}}}, "structures": {"of": "Be in place of Cu, with one Cu vacancy, at the interface, relaxed in r²SCAN", "cell_A": [[7.5849, 4.3791, 0.0], [-7.5849, 4.3791, 0.0], [0.0, 0.0, 22.9093]], "interface_at_z_A": 11.45, "symbols": "Ti Ti Ti N N N Ti Ti Ti N N N Ti Ti Ti N N N Cu Cu Cu Cu Cu Cu Cu Cu Cu Cu Cu Cu N N N Ti Ti Ti N N N Ti Ti Ti N N N N N N Ti Ti Ti N N N Ti Ti Ti N N N N N N Ti Ti Ti N N N Ti Ti Ti N N N Cu Cu Cu Cu Cu Cu Cu Cu Cu Cu Cu Cu Cu Cu Cu Cu Cu Cu Cu Cu Cu Cu Cu Cu Cu Cu Cu Cu Cu Cu Cu Cu Cu Cu Cu Cu Cu Cu Cu Cu Cu Cu Cu Cu Cu Cu Cu Cu Cu Cu Cu Cu Cu Cu Cu Cu Cu Cu Cu Cu Cu Cu Cu Cu Cu Cu Cu Cu Cu Cu Be", "lowest_form_A": [[1.69, 2.92, 18.44], [1.68, 0.01, 18.44], [4.21, 1.46, 18.44], [-0.0, 2.92, 19.38], [5.05, 0.01, 19.52], [2.52, 1.47, 19.52], [-0.84, 7.3, 18.44], [-0.85, 4.39, 18.44], [1.68, 5.84, 18.44], [-2.53, 7.3, 19.38], [2.52, 4.38, 19.52], [-0.0, 5.84, 19.52], [4.22, 7.3, 18.44], [4.21, 4.39, 18.44], [6.73, 5.84, 18.44], [2.52, 7.3, 19.38], [7.58, 4.38, 19.52], [5.05, 5.84, 19.52], [-0.0, 2.92, 21.28], [1.27, 0.71, 21.13], [3.8, 0.76, 21.13], [2.5, 2.93, 21.13], [-2.53, 7.3, 21.28], [-1.26, 5.09, 21.13], [1.27, 5.14, 21.13], [-0.03, 7.31, 21.13], [2.52, 7.3, 21.28], [3.8, 5.09, 21.13], [6.33, 5.14, 21.13], [5.03, 7.31, 21.13], [0.16, 2.92, 12.31], [5.09, 0.0, 12.27], [2.54, 1.54, 12.26], [3.4, 0.02, 13.33], [0.87, 1.42, 13.44], [3.46, 2.92, 13.44], [1.72, -0.01, 14.66], [4.24, 1.45, 14.66], [1.72, 2.92, 14.7], [2.54, 1.47, 15.91], [0.03, 2.92, 15.91], [5.08, 0.01, 15.87], [0.85, 1.46, 17.12], [3.38, 2.92, 17.13], [3.39, 0.0, 17.11], [-2.5, 7.3, 12.37], [2.53, 4.3, 12.26], [0.03, 5.81, 12.31], [0.87, 4.42, 13.45], [-1.63, 5.84, 13.3], [0.86, 7.3, 13.24], [-0.82, 4.38, 14.66], [1.72, 5.85, 14.66], [-0.81, 7.3, 14.66], [0.02, 5.85, 15.89], [-2.51, 7.3, 15.9], [2.55, 4.38, 15.91], [-1.68, 5.84, 17.12], [0.85, 7.3, 17.12], [0.85, 4.39, 17.12], [2.57, 7.3, 12.35], [7.62, 4.41, 12.31], [5.09, 5.84, 12.28], [5.95, 4.38, 13.31], [3.4, 5.82, 13.32], [5.96, 7.3, 13.29], [4.24, 4.4, 14.66], [6.76, 5.85, 14.66], [4.25, 7.3, 14.63], [5.08, 5.84, 15.87], [2.53, 7.3, 15.86], [7.61, 4.38, 15.89], [3.39, 5.85, 17.11], [5.9, 7.3, 17.11], [5.91, 4.39, 17.12], [1.2, 2.18, 0.32], [2.47, 0.02, 0.31], [4.99, 0.0, 0.27], [3.71, 2.19, 0.31], [2.4, 1.46, 2.38], [1.14, 3.65, 2.36], [-1.4, 3.65, 2.36], [-0.13, 1.46, 2.36], [1.07, 0.73, 4.43], [-0.19, 2.92, 4.42], [2.34, 2.92, 4.42], [3.6, 0.73, 4.42], [2.29, 0.0, 6.48], [1.01, 2.2, 6.5], [3.53, 2.18, 6.48], [4.81, -0.0, 6.48], [1.0, 3.68, 8.59], [2.16, 1.46, 8.58], [-0.33, 1.43, 8.52], [-1.58, 3.64, 8.53], [3.32, 0.83, 10.58], [0.75, 0.53, 10.56], [-0.31, 2.9, 10.46], [-1.32, 6.56, 0.32], [-0.06, 4.39, 0.31], [2.46, 4.38, 0.27], [1.18, 6.57, 0.31], [-0.13, 5.84, 2.38], [-1.39, 8.03, 2.36], [-3.93, 8.03, 2.36], [-2.66, 5.84, 2.36], [-1.45, 5.11, 4.42], [-2.72, 7.3, 4.42], [-0.19, 7.3, 4.42], [1.08, 5.11, 4.43], [-0.25, 4.37, 6.48], [-1.52, 6.57, 6.48], [1.01, 6.56, 6.47], [2.29, 4.37, 6.48], [-1.54, 8.03, 8.55], [-0.34, 5.84, 8.54], [-2.86, 5.84, 8.53], [-4.08, 7.99, 8.53], [0.77, 5.27, 10.58], [-1.69, 5.08, 10.57], [-2.79, 7.29, 10.5], [3.73, 6.56, 0.32], [4.99, 4.39, 0.31], [7.52, 4.38, 0.27], [6.24, 6.57, 0.31], [4.93, 5.84, 2.38], [3.67, 8.03, 2.36], [1.13, 8.03, 2.36], [2.4, 5.84, 2.36], [3.6, 5.11, 4.43], [2.34, 7.3, 4.42], [4.87, 7.3, 4.42], [6.13, 5.11, 4.42], [4.81, 4.39, 6.48], [3.55, 6.57, 6.49], [6.06, 6.57, 6.48], [7.34, 4.37, 6.47], [3.5, 8.05, 8.57], [4.71, 5.83, 8.6], [2.2, 5.83, 8.52], [0.96, 8.0, 8.51], [4.72, 7.28, 10.7], [5.89, 5.1, 10.6], [3.28, 4.96, 10.55], [2.22, 7.29, 10.49], [1.76, 2.92, 11.63]], "top_of_the_easiest_route_A": [[1.69, 2.92, 18.44], [1.68, 0.01, 18.44], [4.21, 1.46, 18.44], [-0.0, 2.92, 19.38], [5.05, 0.01, 19.52], [2.52, 1.47, 19.52], [-0.84, 7.3, 18.44], [-0.85, 4.39, 18.44], [1.68, 5.84, 18.44], [-2.53, 7.3, 19.38], [2.52, 4.38, 19.52], [-0.0, 5.84, 19.52], [4.22, 7.3, 18.44], [4.21, 4.39, 18.44], [6.73, 5.84, 18.44], [2.52, 7.3, 19.38], [7.58, 4.38, 19.52], [5.05, 5.84, 19.52], [-0.0, 2.92, 21.28], [1.27, 0.71, 21.13], [3.8, 0.76, 21.13], [2.5, 2.93, 21.13], [-2.53, 7.3, 21.28], [-1.26, 5.09, 21.13], [1.27, 5.14, 21.13], [-0.03, 7.31, 21.13], [2.52, 7.3, 21.28], [3.8, 5.09, 21.13], [6.33, 5.14, 21.13], [5.03, 7.31, 21.13], [0.13, 2.81, 12.26], [5.09, 0.0, 12.26], [2.5, 1.45, 12.24], [3.39, 0.01, 13.31], [0.84, 1.41, 13.53], [3.38, 2.94, 13.27], [1.71, -0.03, 14.67], [4.21, 1.45, 14.65], [1.71, 2.92, 14.66], [2.55, 1.46, 15.9], [0.0, 2.92, 15.9], [5.07, -0.01, 15.88], [0.85, 1.46, 17.12], [3.38, 2.92, 17.12], [3.38, -0.0, 17.11], [-2.51, 7.28, 12.37], [2.55, 4.41, 12.27], [-0.0, 5.81, 12.28], [0.89, 4.38, 13.31], [-1.66, 5.82, 13.37], [0.85, 7.3, 13.28], [-0.82, 4.36, 14.64], [1.7, 5.83, 14.66], [-0.83, 7.29, 14.66], [0.01, 5.83, 15.88], [-2.53, 7.29, 15.88], [2.53, 4.36, 15.88], [-1.68, 5.84, 17.11], [0.85, 7.29, 17.12], [0.85, 4.38, 17.12], [2.55, 7.3, 12.38], [7.61, 4.4, 12.28], [5.07, 5.83, 12.28], [5.93, 4.37, 13.31], [3.4, 5.85, 13.37], [5.94, 7.29, 13.28], [4.22, 4.38, 14.66], [6.74, 5.83, 14.66], [4.24, 7.3, 14.64], [5.09, 5.84, 15.87], [2.53, 7.3, 15.88], [7.59, 4.36, 15.9], [3.38, 5.84, 17.11], [5.9, 7.3, 17.12], [5.9, 4.38, 17.12], [1.23, 2.21, 0.32], [2.5, 0.04, 0.32], [5.02, 0.03, 0.27], [3.74, 2.22, 0.32], [2.46, 1.52, 2.39], [1.2, 3.71, 2.38], [-1.34, 3.71, 2.37], [-0.07, 1.52, 2.38], [1.16, 0.82, 4.44], [-0.1, 3.01, 4.44], [2.42, 3.01, 4.44], [3.69, 0.82, 4.43], [2.4, 0.12, 6.5], [1.12, 2.31, 6.52], [3.65, 2.3, 6.5], [4.92, 0.12, 6.47], [1.12, 3.8, 8.57], [2.32, 1.62, 8.61], [-0.14, 1.57, 8.61], [-1.45, 3.82, 8.51], [3.48, 0.94, 10.59], [-0.27, 3.15, 10.42], [-1.3, 6.59, 0.32], [-0.03, 4.42, 0.31], [2.49, 4.41, 0.27], [1.21, 6.6, 0.32], [-0.07, 5.9, 2.38], [-1.33, 8.09, 2.37], [-3.87, 8.09, 2.37], [-2.6, 5.89, 2.37], [-1.36, 5.2, 4.43], [-2.63, 7.38, 4.44], [-0.1, 7.39, 4.44], [1.16, 5.2, 4.44], [-0.13, 4.51, 6.5], [-1.39, 6.68, 6.51], [1.13, 6.68, 6.5], [2.4, 4.49, 6.5], [-1.41, 8.18, 8.56], [-0.16, 6.0, 8.63], [-2.72, 5.97, 8.56], [-3.96, 8.16, 8.56], [-0.09, 7.63, 10.64], [1.06, 5.27, 10.65], [-1.47, 5.32, 10.65], [-2.69, 7.45, 10.5], [3.76, 6.59, 0.32], [5.02, 4.42, 0.32], [7.55, 4.41, 0.27], [6.27, 6.6, 0.32], [4.99, 5.9, 2.39], [3.73, 8.09, 2.37], [1.19, 8.09, 2.37], [2.46, 5.89, 2.37], [3.69, 5.2, 4.44], [2.43, 7.39, 4.44], [4.96, 7.38, 4.43], [6.22, 5.19, 4.44], [4.93, 4.5, 6.5], [3.67, 6.68, 6.51], [6.18, 6.67, 6.52], [7.45, 4.5, 6.5], [3.63, 8.19, 8.55], [4.88, 5.98, 8.62], [2.37, 5.95, 8.57], [1.12, 8.18, 8.54], [4.85, 7.5, 10.64], [6.11, 5.29, 10.65], [3.54, 5.16, 10.66], [2.37, 7.44, 10.5], [1.25, 1.86, 11.27]]}, "run_times": ["search for forms and paths on the learned potential PET-MAD, 17 runs (107 to 148 atoms): 2 to 859 s each on 8 vCPUs (AMD EPYC, Intel Xeon).", "search for forms and paths on the learned potential PET-MAD, 2 runs (146 to 148 atoms): 1,114 to 1,992 s each on 16 vCPUs (Intel Xeon).", "force constants on the learned potential PET-MAD, from which DFT's optimiser starts, 10 runs (146 to 148 atoms): 47 to 183 s each on 8 vCPUs (AMD EPYC, Intel Xeon).", "r²SCAN relaxations of forms, paths and saddles in the DFT code, 12 runs (146 to 148 atoms): 17 to 121 s each on one H100.", "r²SCAN single point, with a search for lower electronic states, in the DFT code, 22 runs (107 to 148 atoms): 36 to 65 s each on one H100.", "PBEsol stresses of the perfect crystal, for its lattice, in the DFT code (1 atoms): 4 s on 16 vCPUs (AMD EPYC).", "PBEsol single point, with a search for lower electronic states, in the DFT code, 17 runs (107 to 148 atoms): 24 to 36 s each on one H100.", "RPBE stresses of the perfect crystal, for its lattice, in the DFT code (1 atoms): 5 s on 16 vCPUs (AMD EPYC).", "RPBE single point, with a search for lower electronic states, in the DFT code, 17 runs (107 to 148 atoms): 24 to 43 s each on one H100.", "r²SCAN relaxations of forms, paths and saddles in the DFT code, 9 runs (107 to 109 atoms): 207 to 1,197 s each on 8 vCPUs (AMD EPYC 9755)."]}